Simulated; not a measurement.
{"formula": "C2HAgN4O2", "space_group": "P2_1/c", "property": "band gap under pressure", "method": {"name": "r²SCAN+rVV10, from cells of slightly less and more volume with the shape and atoms relaxed, at 0 K", "program": "dft", "known_error": "In our tests of r²SCAN on nine mostly stiff crystals without moments, the gap's dE/d ln V was on average 1.0 eV from the measured one and its dE/dP 7 meV per GPa, though a soft crystal's error per GPa can be many times that."}, "notes": ["Its molecules, chains or layers are only weakly bound to one another, so the modulus, and any slope per GPa, is rough.", "The remaining notes are on the crystal's structure and ground state.", "r²SCAN+rVV10 puts Cu's and Ag's filled d levels too high, so such a compound's gap is typically 0.6 to 1.1 eV too narrow, and can close."], "caution": "Some of these results are doubtful; see the notes after them.", "values": {"gap_slope_with_pressure_meV_per_GPa": -0.3, "gap_slope_with_log_volume_eV": 0.01, "least_direct_gap_slope_with_log_volume_eV": -0.06, "hydrostatic_bulk_modulus_GPa": 23.8}, "structure": {"cell": {"a": 3.337, "b": 11.471, "c": 11.364, "beta": 91.51}, "sites": [["Ag", "4e", 0.1324, 0.1237, 0.1291], ["C", "4e", 0.0577, 0.1176, 0.7465], ["C", "4e", 0.2939, 0.233, 0.8702], ["O", "4e", 0.4051, 0.6734, 0.9748], ["O", "4e", 0.49, 0.5793, 0.1398], ["N", "4e", 0.0957, 0.0591, 0.8484], ["N", "4e", 0.1765, 0.2285, 0.7564], ["N", "4e", 0.2492, 0.134, 0.9292], ["N", "4e", 0.4743, 0.1663, 0.4222], ["H", "4e", 0.0566, 0.5786, 0.8338]], "relaxed_in": "r²SCAN+rVV10", "starting_structure": "a measured one from the Crystallography Open Database"}, "ground_state": {"method": "r²SCAN+rVV10", "program": "dft", "energy_above_hull_meV_per_atom": 549, "band_gap_eV": 1.59, "magnetic_order": "none"}, "notes_on_the_results": {"notes": ["With 2% less and more volume (steps of 0.02 in ln V), and the shape and atoms relaxed, the pressure changes by +0.51 and −0.44 GPa, which is a bulk modulus of 23.8 GPa. Each 1% of volume changes a by 0.72%, b by 0.02% and c by 0.27%, and the angles too.", "The r²SCAN+rVV10 gap changes by +3 meV when squeezed and by +4 meV when stretched, so dE/d ln V is 0.01 eV and dE/dP is −0.3 meV per GPa. The two sides differ, so that slope is rough.", "The least direct gap changes by +2 meV when squeezed and by 0 meV when stretched, so its dE/d ln V is −0.06 eV and its dE/dP is 2.7 meV per GPa. The two sides differ, so that slope is rough.", "A slope of under 1 eV in the volume is within the method's error, so even its sign is unsure.", "The remaining notes are on the crystal's structure and ground state.", "Its volume ends 8% smaller and its cell's a ends 7% shorter than in the measured structure from which it began. The calculation leaves out thermal and zero-point expansion."]}, "run_times": {"this_property": ["r²SCAN+rVV10 relaxation in a fixed cell, 9 runs (40 atoms, 108 k-points): from 27 s (1 step) to 2.7 min (6 steps) on 16 vCPUs, summing to 10 min.", "r²SCAN+rVV10 single point with band energies, 3 runs (40 atoms, 24 k-points, bands at 24 k-points): 6 to 17 s each on 16 vCPUs, summing to 33 s.", "Together these used 2.9 vCPU-hours."]}}